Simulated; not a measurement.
{"property": "migration barrier of a dopant or an impurity", "host": "MgO", "host_structure": "rock-salt", "guest": "Ti", "defect": "interstitial Ti", "charge": 4, "unpaired_electrons": 0, "choice_of_charge": "A rough first look in r²SCAN tried the charges +4, +3 and +2. This one was taken as the lowest of those over part of the gap. It needn't be the stable one at a given Fermi level.", "definition": "The highest point of the lowest path that was found on which the guest can travel without end in at least one direction, counted from the defect's lowest form (a form is a relaxed local minimum), at a fixed charge and spin. As for diffusion in equilibrium, the path needn't pass through that form, though a guest that starts there has to get out of it first. The guest may take a host atom's site while that atom stays beside it (within 3.3 Å for the lowest form, unless the path has a lower one, and about 4.7 Å on the way, or 0.3 Å more in the larger cell). It leaves out the energy to form the defect, and any trapping at others.", "method": "Plane-wave PAW DFT in our DFT code, on the host's r²SCAN lattice, with the supercell fixed and all atoms free. Forms were relaxed from many starts and joined by climbing-image elastic bands, in r²SCAN at 420 eV, in 128 sites with one mean-value k-point. The search then went on from its low forms and hops in 250 sites with the Γ point. In all it took 164 relaxations and 100 bands in r²SCAN. r²SCAN's barrier is from single points on the deciding structures, at 520 eV with one mean-value k-point. HSE06's adds to each of those the change from r²SCAN to HSE06 in the 128-site cell, where both relaxed the forms and the bands. HSE06 had no search of its own. The barrier has no spin polarisation. Single points at 420 eV, with the searches' k-points, then tested the lowest form and the highest saddle against r²SCAN's triplet and, if that lay under 2.5 eV above, against a start with opposite spins. Warnings about magnetism can come from those. A charged cell has a uniform background, and no correction, which would nearly cancel in a barrier. There is no zero-point, thermal, spin–orbit or added dispersion term.", "known_errors": "Against measured barriers of interstitials, r²SCAN missed 13 in covalent semiconductors, mostly silicon, by 0.11 eV on average (at worst 0.75 too low); 5 of H, Li and He in TiO₂, SnO₂ and In₂O₃ by 0.42 eV on average (at worst 1.15 too low); and 10 loosely measured ones, most in nitrides, by 0.43 eV on average (at worst 1.15 too low). HSE06 did about as well. None was of a halogen or in HfO₂, ZrO₂ or Al₂O₃, and a measured barrier can include trapping or be along a harder direction. The search can miss a lower form or path. A second one, with other random starts and twice the effort, moved 3 of 97 barriers by over 0.1 eV. VASP, on the same structures, came within 0.02 eV of 18 r²SCAN barriers of closed-shell defects in hosts with a gap, on average, and 0.11 at worst.", "doubts": ["Some of these results are doubtful; see the notes after them."], "migration_barrier_eV": {"r2SCAN": 2.43, "HSE06": 2.42}, "r2SCAN_barrier_is_for_travel": "in all three dimensions", "directions": {"about": "These are r²SCAN's as relaxed, and those by extent count from form A. Directions and planes are in the conventional cell, and stand for their equivalents, which together may span more dimensions than one path does. All but the lowest had a lighter search, and so are upper bounds.", "r2SCAN_barriers_by_extent_of_travel_eV": {"in all three dimensions": 2.43}}, "path": {"about": "Structures and energies here are r²SCAN's as relaxed, before the final single points, and energies count from form A. A letter stands for all of a form's copies by symmetry, and a hop may be taken either way. Up to five of the lowest forms are listed, with those on the path. Other atoms than those named may lie well off their sites.", "forms": {"A": {"r2SCAN_energy_eV": 0.0, "is": "Ti on a site of Mg, with a displaced Mg atom 4.7 Å from it. Nearest to the guest are 6 O at 1.92 to 2.05 Å."}, "B": {"r2SCAN_energy_eV": 1.15, "is": "Ti 0.4 Å from a site of Mg, with a displaced Mg atom 2.4 Å from it. Nearest to the guest are 3 O at 1.83 Å and 3 O at 2.23 to 2.24 Å."}, "C": {"r2SCAN_energy_eV": 2.32, "is": "Ti between the sites. Nearest to the guest are 4 O at 1.78 Å."}}, "hops": [{"hop": 1, "between": ["B", "C"], "largest_moves": "Ti by 1.4 Å and Mg by 1.4 Å", "r2SCAN_energies_along_it_eV": [1.15, 1.51, 2.1, 2.29, 2.43, 2.37, 2.32], "is_the_highest": true}, {"hop": 2, "between": ["A", "B"], "largest_moves": "Mg by 1.4 Å and Mg by 1.3 Å", "r2SCAN_energies_along_it_eV": [0.0, 0.28, 0.95, 1.29, 1.2, 1.15]}, {"hop": 3, "between": ["A", "A"], "largest_moves": "Mg by 1.7 Å and Mg by 1.7 Å", "r2SCAN_energies_along_it_eV": [0.0, 0.14, 0.45, 0.68, 0.67, 0.53, 0.14, 0.0]}], "a_sequence_of_hops_that_repeats": [1, 1, 2, 3, 2], "at_the_highest_saddle": "Nearest to the guest are 4 O at 1.78 to 1.81 Å."}, "r2SCAN_as_relaxed_by_sites_in_the_supercell_eV": {"128": 2.45, "250": 2.43, "128, for the larger cell's form and saddle": 2.44}, "structures": {"about": "The cells are the host's r²SCAN ones. The atoms are those within 4.5 Å of the guest, in Å from it, as r²SCAN relaxed them. The saddle needn't lie beside the lowest form.", "space_group": "Fm-3m (225)", "conventional_cell_ang": [[4.204, 0.0, 0.0], [0.0, 4.204, 0.0], [0.0, 0.0, 4.204]], "supercell_ang": [[0.0, 10.511, 10.511], [10.511, 0.0, 10.511], [10.511, 10.511, 0.0]], "lowest_form": ["Ti 0.00 0.00 0.00", "O 0.00 -1.92 -0.06", "O 0.00 0.06 1.92", "O -1.97 0.07 -0.07", "O 1.98 0.07 -0.07", "O 0.01 2.05 -0.04", "O 0.01 0.04 -2.05", "Mg 0.27 1.98 -1.98", "Mg 0.00 -2.08 2.08", "Mg 2.16 0.07 2.08", "Mg 2.16 -2.08 -0.07", "Mg -2.16 -2.08 -0.07", "Mg -2.16 0.07 2.08", "Mg 0.00 -2.08 -2.22", "Mg 0.00 2.22 2.08", "Mg -2.14 2.20 -0.03", "Mg -2.14 0.04 -2.21", "Mg 2.19 0.02 -2.21", "Mg 2.19 2.21 -0.02", "O -2.09 -2.01 2.01", "O 2.08 -2.01 2.01", "O -2.09 -2.02 -2.16", "O -2.09 2.16 2.02", "O 2.09 -2.02 -2.16", "O 2.09 2.16 2.02", "O -2.11 2.15 -2.14", "O 2.16 2.15 -2.15", "Mg 0.00 0.08 4.19", "Mg 0.00 -4.19 -0.08", "Mg 4.27 0.07 -0.07", "Mg -4.27 0.07 -0.07", "Mg 0.01 4.34 -0.03", "Mg 0.01 0.04 -4.34"], "highest_saddle": ["Ti 0.00 0.00 0.00", "O -0.89 -1.27 -0.89", "O -0.89 0.89 1.27", "O 1.27 0.89 -0.89", "O 1.05 -1.05 1.05", "Mg -1.12 -1.55 1.55", "Mg 1.55 -1.55 -1.12", "Mg 1.55 1.12 1.55", "Mg -1.45 1.45 -1.45", "O -3.07 0.83 -0.83", "O -0.83 0.83 -3.07", "O -0.83 3.07 -0.83", "Mg -3.07 -1.26 -0.87", "Mg -3.07 0.87 1.26", "Mg -0.87 3.07 1.26", "Mg -0.87 -1.26 -3.07", "Mg 1.26 3.07 -0.87", "Mg 1.26 0.87 -3.07", "O -2.99 -1.25 1.25", "O 1.25 -1.25 -2.99", "O 1.25 2.99 1.25", "Mg -0.88 -3.45 -0.88", "Mg -0.88 0.88 3.45", "Mg 3.45 0.88 -0.88", "O -0.85 -3.40 1.24", "O 1.24 -3.40 -0.85", "O 1.24 0.85 3.40", "O -0.85 -1.24 3.40", "O 3.40 0.85 1.24", "O 3.40 -1.24 -0.85", "Mg 1.24 -3.47 1.24", "Mg 1.24 -1.24 3.47", "Mg 3.47 -1.24 1.24", "O -2.96 2.96 1.23", "O -2.96 -1.23 -2.96", "O 1.23 2.96 -2.96", "Mg -3.13 0.79 -3.13", "Mg -3.13 3.13 -0.79", "Mg -0.79 3.13 -3.13"]}, "notes_on_the_results": {"doubts": ["In r²SCAN another form that isn't compact lies up to 0.3 eV below the one that the barrier counts from. It isn't the zero here, so the barrier may be too low by that much, or the defect may break up before it travels."]}, "warnings_in_any_run_including_those_set_aside": {"cutoff_below_recommended": "The cutoff of 420 eV is below the recommended 500 eV.", "changed_orbitals": "An atom's p, d or f electrons moved to other orbitals or atoms between two SCF runs.", "neb_end_point": "The first end point is at least 0.291 eV higher than another geometry on the same side of the energy maximum, so the barrier from this end point is underestimated.", "neb_electronic_states": "The barrier may be based on energies from two different electronic states."}, "run_times": ["a first look at one charge, with several r²SCAN relaxations side by side, in our DFT code (129 atoms): 414 s on 16 vCPUs (AMD EPYC).", "a stretch of the search, which is many r²SCAN relaxations and elastic bands, in our DFT code, 5 runs (129 to 251 atoms): 5,229 to 7,008 s each on 16 vCPUs (AMD EPYC).", "r²SCAN single point, in our DFT code, 2 runs (129 atoms): 28 to 48 s each on 16 vCPUs (AMD EPYC).", "r²SCAN single point, at the higher cutoff and on the finer mesh, in our DFT code, 2 runs (251 atoms): 61 to 73 s each on 16 vCPUs (AMD EPYC).", "relaxations in r²SCAN and then in HSE06, in our DFT code (129 atoms): 125 s on 16 vCPUs (AMD EPYC).", "elastic bands in r²SCAN and then in HSE06, with their ends' relaxations, in our DFT code (129 atoms): 450 s on 16 vCPUs (AMD EPYC).", "HSE06 single point, in our DFT code (129 atoms): 94 s on 16 vCPUs (AMD EPYC).", "r²SCAN single points that test a closed shell against spin-polarised states, in our DFT code, 3 runs (129 to 251 atoms): 111 to 229 s each on 16 vCPUs (AMD EPYC)."]}